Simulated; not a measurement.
{"formula": "RbAgI2", "space_group": "Cmcm", "property": "electric field gradients and quadrupole couplings", "method": {"name": "r²SCAN+rVV10", "program": "dft", "known_error": "In our tests on 74 crystals, 83 quadrupole couplings of various elements lay typically 10% from the measured ones, and within 25% four times in five, though small ones can be far off."}, "notes": ["The gradients are for atoms at rest. Vzz is the tensor's principal value of largest size. A coupling is the size of eQVzz/h, for the isotope's tabulated quadrupole moment Q (Stone, IAEA, INDC(NDS)-0833, 2021). A site's number counts its element's sites in the structure's order.", "Spin–orbit coupling is left out, which can move the gradients at and beside I. In our tests it moved some heavy elements' by next to nothing, and Bi's in Bi₂Se₃ by over half.", "The remaining notes are on the crystal's structure and ground state.", "r²SCAN+rVV10 puts Cu's and Ag's filled d levels too high, so such a compound's gap is typically 1 to 2 eV too narrow, and can close.", "With spin–orbit coupling a gap in r²SCAN+rVV10 is usually too narrow, so it needn't be nearer the real one than the gap without."], "caution": "Some of these results are doubtful; see the notes after them.", "structure": {"cell": {"a": 4.796, "b": 16.028, "c": 8.281}, "sites": [["Rb", "4c", 0, 0.3852, 0.25], ["Ag", "4c", 0, 0.1244, 0.25], ["I", "4a", 0, 0, 0], ["I", "4c", 0, 0.7144, 0.25]], "relaxed_in": "r²SCAN+rVV10", "starting_structure": "a calculated one, made by putting other elements into a structure from the Materials Project or the Crystallography Open Database and relaxing it with the learned potential PET-OMat"}, "values": {"sites": {"Rb": {"Vzz_1e21_V_per_m2": -1.26, "asymmetry": 0.81, "isotope": "87Rb", "quadrupole_coupling_size_MHz": 4.06, "highest_NQR_line_MHz": 2.24}, "Ag": {"Vzz_1e21_V_per_m2": 3.26, "asymmetry": 0.88}, "I1": {"Vzz_1e21_V_per_m2": 29.2, "asymmetry": 0.01, "Vzz_axis": "towards a neighbouring Ag", "isotope": "127I", "quadrupole_coupling_size_MHz": 485, "highest_NQR_line_MHz": 146}, "I2": {"Vzz_1e21_V_per_m2": 25.5, "asymmetry": 0.75, "Vzz_axis": "along a", "isotope": "127I", "quadrupole_coupling_size_MHz": 425, "highest_NQR_line_MHz": 117}}}, "ground_state": {"method": "r²SCAN+rVV10", "program": "dft", "energy_above_hull_meV_per_atom": 23, "magnetic_order": "none"}, "notes_on_the_results": {"notes": ["By Löwdin's projections, I1's p orbital along the axis of Vzz holds 1.78 electrons, and the two across it 1.93 each on average; I2's p orbital along the axis of Vzz holds 1.77 electrons, and the two across it 1.91 each on average. These counts move charge from anions to cations, so they compare only between sites with like neighbours, and to about 0.03 electron. In our tests an imbalance of under 0.2 electron followed the gradient poorly.", "Where the asymmetry is near 1, Vzz's sign and axis say little."]}, "run_times": {"this_property": ["r²SCAN+rVV10 single point with electric field gradients (8 atoms, 144 k-points): 23 s on 4 vCPUs (Intel Xeon).", "r²SCAN+rVV10 single point (8 atoms, 144 k-points): 31 s on 4 vCPUs (Intel Xeon).", "Together these used 3.6 vCPU-minutes."]}}